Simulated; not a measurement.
{"formula": "Ba2SrReO6", "space_group": "R-3", "property": "relaxed structure and formation energy", "method": {"name": "r²SCAN", "program": "dft", "known_error": "On oxides and halides in our tests, it missed measured formation enthalpies by 0.07 eV per atom and volumes by 1% on average. Its competing phases and elements may have used any of our builds. Put on one zero, their energies agreed within 0.13 meV per atom in nine of ten, but about one magnetic run in fifty ended in another state."}, "notes": ["A learned potential took the relaxation's first steps, and DFT finished it. No distortion of lower symmetry was looked for, except any that an order of spins or orbitals brings, so the crystal may be unstable against one.", "The values with spin–orbit coupling rest on a further run, with no atom moved and the spins started along c. All the others leave it out.", "The hull is built from a list of measured and predicted phases of these elements, in the same method. Most of those were relaxed by a learned potential and then loosely by DFT, which in a few left the potential's cell as it was.", "In our tests the cohesive energies of 22 transition metals missed by 0.4 eV per atom on average, and a compound carries its elements' errors in proportion.", "Through its 9 O, Ba shares faces with 1 Sr and 1 Re, edges with 6 Ba, 3 Sr and 3 Re, and corners with 6 Ba. Through its 6 O, Sr shares faces with 2 Ba, edges with 6 Ba, and corners with 6 Re. Through its 6 O, Re shares faces with 2 Ba, edges with 6 Ba, and corners with 6 Sr.", "The formation energy is relative to bcc Ba, fcc Sr (ferromagnetic in r²SCAN, unlike the real metal; the moments lower that metal by about 8 meV per Sr atom), hcp Re and O₂ molecules.", "Our list of phases has no other structure of this formula, so none was compared.", "Its two gaps alone don't show whether spin–orbit coupling has inverted the bands.", "The magnetic orders were compared without spin–orbit coupling, which is strong on Re, and can change which is lowest.", "r²SCAN can choose the wrong magnetic order, or give one to a crystal that really has none."], "caution": "Some of these results are doubtful; see the notes after them.", "structure": {"cell": {"a": 6.116, "c": 14.533}, "sites": [["Ba", "6c", 0, 0, 0.2523], ["Sr", "3a", 0, 0, 0], ["Re", "3b", 0, 0, 0.5], ["O", "18f", 0.0415, 0.4635, 0.2414]], "relaxed_in": "r²SCAN", "before_relaxation": {"source": "a calculated one from the Open Quantum Materials Database", "space_group": "R-3", "cell": {"a": 6.128, "c": 14.596}, "sites": [["Ba", "6c", 0, 0, 0.2527], ["Sr", "3a", 0, 0, 0], ["Re", "3b", 0, 0, 0.5], ["O", "18f", 0.0422, 0.4621, 0.2431]]}}, "values": {"formation_energy_eV_per_atom": -2.699, "energy_above_hull_meV_per_atom": 0, "cohesive_energy_eV_per_atom": 5.74, "band_gap_eV": 0.15, "gap_is_direct": false, "least_direct_gap_eV": 0.25, "density_g_per_cm3": 6.82, "volume_Å3_per_atom": 15.69, "magnetic_order": "ferromagnetic", "kind_of_order_is_decided_in_this_method": true, "net_moment_μB_per_formula_unit": 1.0, "formation_energy_with_spin_orbit_eV_per_atom": -2.695, "band_gap_with_spin_orbit_eV": 0.06, "dimensions_of_bonding": 3, "is_polar": false, "nearest_neighbours_Å": {"Re–O": 1.92, "Sr–O": 2.42, "Ba–O": 2.72}, "neighbours": {"Ba": "9 O (3 at 2.72, 3 at 2.97 and 3 at 3.08 Å) [3 more O at 3.42 Å]", "Sr": "6 O at 2.42 Å [SrO₆ octahedron]", "Re": "6 O at 1.92 Å [ReO₆ octahedron]", "O": "1 Re at 1.92 Å, 1 Sr at 2.42 Å and 3 Ba (1 at 2.72, 1 at 2.97 and 1 at 3.08 Å)"}, "shortest_distances_of_other_pairs_Å": {"Ba–Re": 3.6, "Ba–Sr": 3.67}, "lowest_mixture_of_other_formulas": [{"formula": "Ba11Re4O24", "space_group": "I4_1/a", "share_of_atoms": 0.709, "formation_energy_eV_per_atom": -2.668, "structure_is_by_analogy": true}, {"formula": "Sr11Re4O24", "space_group": "I4_1/a", "share_of_atoms": 0.191, "formation_energy_eV_per_atom": -2.702, "structure_is_from": "the Materials Project"}, {"formula": "SrO", "space_group": "Fm-3m", "share_of_atoms": 0.092, "formation_energy_eV_per_atom": -2.976, "structure_is_from": "the Materials Project"}, {"formula": "Re", "share_of_atoms": 0.008}], "energy_above_that_mixture_meV_per_atom": -16}, "notes_on_the_results": {"notes": ["The relaxed crystal is itself among the listed phases, one from OQMD.", "The band gap is indirect, from a point near k = (0.5, 0, 0.17) to a point near k = (0.09, 0.09, 0.07). Both edges of the gap belong to the majority spin. The least direct gap within one spin lies at a point near k = (0.27, 0.11, 0.11). Here k is in the reciprocal axes of the conventional cell.", "Without a U, the gap in r²SCAN of a compound with moments on an open d shell can be several times too narrow."]}, "run_times": {"relaxation_and_ground_state": ["The learned potential PET-MAD, first guess at the structure, which DFT may not use (10 atoms): 11 s on 4 vCPUs (AMD EPYC).", "r²SCAN single point, 5 runs (10 atoms): from 7 s (5×5×5 k-mesh, light settings) to 22 s (256 k-points, spin-polarised, light settings) on 4 vCPUs (Intel Xeon), summing to 71 s.", "r²SCAN single point, 9 runs (spin-polarised): from 5 s (20 atoms, 64 k-points, light settings) to 2.6 min (40 atoms, 128 k-points) on 16 vCPUs, summing to 5.3 min.", "r²SCAN relaxation (10 atoms, 6×6×6 k-mesh, spin-polarised, 6 steps): 6 s on 16 vCPUs (AMD EPYC).", "r²SCAN single point with band energies, 3 runs (10 atoms, 8×8×8 k-mesh, spin-polarised): from 14 s (bands at 45 k-points) to 28 s (bands at 146 k-points) on 16 vCPUs (Intel Xeon), summing to 61 s.", "r²SCAN single point with band energies (10 atoms, 80 k-points, bands at 17 k-points, spin-polarised): 15 s on 4 vCPUs (Intel Xeon).", "r²SCAN+SOC single point with band energies, 2 runs (10 atoms, 80 k-points): 13 s (bands at 17 k-points) and 19 s (with a search for the band edges over many further k-points) on 16 vCPUs (Intel Xeon).", "Together these used 2.0 vCPU-hours."]}}